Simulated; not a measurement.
{"formula": "Co3Pd5", "space_group": "Cmmm", "property": "electric field gradients and quadrupole couplings", "method": {"name": "r²SCAN", "program": "our DFT code", "known_error": "In our tests on 74 crystals, none a known magnet or with a U, 83 quadrupole couplings lay typically 10% from the measured ones, but small ones can be far off, and in four salts with nearly degenerate d orbitals Fe's Mössbauer splittings were mostly 1.6 to 3 times too large."}, "notes": ["The gradients are for atoms at rest. Vzz is the tensor's principal value of largest size. A coupling is the size of eQVzz/h, for the isotope's tabulated quadrupole moment Q (Stone, IAEA, INDC(NDS)-0833, 2021). A site's number counts its element's sites in the structure's order.", "The gradients are those of the magnetic state, whose order, uneven filling of the orbitals or slight distortion can give a site a gradient or an asymmetry that the structure's symmetry forbids. Where it makes a site's atoms differ, the largest is given. An NQR line leaves out the hyperfine field of that order, which would split it.", "The remaining notes are on the crystal's structure and ground state.", "r²SCAN puts the magnetic metals Cr, Fe and Co too low in energy beside many of their compounds, so one that has been made can seem unstable, most of all where that element is among its competing phases.", "r²SCAN can give a metal moments that are too large, or that the real one lacks, and can choose the wrong order."], "caution": "Some of these results are doubtful; see the notes after them.", "structure": {"cell": {"a": 7.645, "b": 7.791, "c": 3.689}, "sites": [["Co", "2a", 0, 0, 0], ["Co", "4j", 0, 0.2474, 0.5], ["Pd", "2b", 0.5, 0, 0], ["Pd", "4e", 0.25, 0.25, 0], ["Pd", "4h", 0.2375, 0, 0.5]], "relaxed_in": "r²SCAN", "starting_structure": "a guess, made by putting other elements into another crystal's structure, and relaxing or resizing it with learned potentials"}, "values": {"sites": {"Co1": {"Vzz_1e21_V_per_m2": 3.7, "asymmetry": 0.31, "Vzz_axis": "along b", "isotope": "59Co", "quadrupole_coupling_size_MHz": 37.6, "highest_NQR_line_MHz": 7.97}, "Co2": {"Vzz_1e21_V_per_m2": 4.45, "asymmetry": 0.32, "Vzz_axis": "along c", "isotope": "59Co", "quadrupole_coupling_size_MHz": 45.2, "highest_NQR_line_MHz": 9.59}, "Pd1": {"Vzz_1e21_V_per_m2": -2.35, "asymmetry": 0.05, "isotope": "105Pd", "quadrupole_coupling_size_MHz": 37.6, "highest_NQR_line_MHz": 11.3}, "Pd2": {"Vzz_1e21_V_per_m2": 2.4, "asymmetry": 0.77, "isotope": "105Pd", "quadrupole_coupling_size_MHz": 38.3, "highest_NQR_line_MHz": 10.5}, "Pd3": {"Vzz_1e21_V_per_m2": 1.36, "asymmetry": 0.14, "isotope": "105Pd", "quadrupole_coupling_size_MHz": 21.7, "highest_NQR_line_MHz": 6.47}}}, "ground_state": {"method": "r²SCAN", "program": "our DFT code", "energy_above_hull_meV_per_atom": 46, "magnetic_order": "ferromagnetic"}, "notes_on_the_results": {"notes": ["By Löwdin's projections, Co1's d orbitals hold 7.62 electrons, and dxy + dx²−y² − (dxz + dyz)/2 − dz² is +0.08, with z along the axis of Vzz; Co2's d orbitals hold 7.59 electrons, and dxy + dx²−y² − (dxz + dyz)/2 − dz² is +0.15, with z along the axis of Vzz. These counts move charge from anions to cations, so they compare only between sites with like neighbours, and to about 0.03 electron. A positive imbalance makes Vzz more positive, but uneven p orbitals, which aren't counted, often outweigh it.", "The gradient at Pd1, Pd2 and Pd3 is what is left of large parts that cancel. In our repeats of gradients over 0.3 × 10²¹ V/m² that passed our other checks, our DFT code's and VASP's sizes differed by over a quarter at 3 of 36 sites of Pd and 12 of 55 of Pt.", "At Pd1, Pd2 and Pd3, a coarser mesh of k-points may change the gradient by up to a quarter, or by 0.04 × 10²¹ V/m² where it is small.", "The remaining notes are on the crystal's structure and ground state.", "Another structure of this formula, one from Alexandria in space group P4/mmm, lies 23 meV per atom below the crystal."]}, "run_times": {"this_property": ["Our DFT code, r²SCAN single point with electric field gradients, 2 runs (8 atoms, spin-polarised): 85 s (1,728 k-points) and 2.3 min (3,584 k-points) on 16 vCPUs (AMD EPYC).", "Our DFT code, r²SCAN single point (8 atoms, 800 k-points, spin-polarised): 44 s on 16 vCPUs (AMD EPYC).", "Together these used 71 vCPU-minutes."]}}